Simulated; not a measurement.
{"formula": "Pt3GaO8", "space_group": "R-3m", "property": "optical response and colour of a metal", "method": {"name": "r²SCAN+rVV10", "program": "dft", "known_error": "In our tests on 21 metals, its reflectance near 633 nm missed the measured one by 4 percentage points in the median, but by 19 to 28 in copper, TiN and AuAl₂, and in an earlier test by 38 in VN."}, "notes": ["The spectrum is that of independent particles, without local fields or spin–orbit coupling. The free electrons' damping isn't calculated, but taken as 0.1 eV. The transitions between bands are smeared by 0.1 eV, and their lifetimes, which would smooth peaks and dips, are left out.", "A reflectance is a flat surface's at normal incidence, and the colour is that of its mirror reflection in daylight. They and ε are means over polarisations. The film is free-standing and has that mean ε, and the sunlight is AM1.5G. The sphere is far smaller than the wavelength, and a value for a range is a mean over photon energy.", "These are the figures of the magnetic order that is given, and can change much with that order. The plasma energy and colour can be far off if the moments are false. Local fields would change ε most for light polarised perpendicular to its layers.", "The lowest plasmon is taken as the first energy at which ε₁ rises through zero with an ε₂ under 2, or under 5 if that zero is sharp. The strongest peak of energy loss can lie far higher. Over 8 eV ε₁ often grazes zero, so the plasmon can be many eV wide, and another zero could have counted. Its energy hasn't been tested against measurement.", "The remaining notes are on the crystal's structure and ground state.", "Without a U, r²SCAN+rVV10 can turn an insulating oxide or halide with moments into a metal.", "r²SCAN+rVV10 can give a metal moments that are too large, or that the real one lacks, and can choose the wrong order."], "values": {"unscreened_plasma_energy_of_free_electrons_eV": 0.98, "least_unscreened_plasma_energy_over_polarisations_eV": 0.53, "polarisation_of_plasmon_and_onset": "across c", "lowest_plasmon_eV": 9.52, "interband_onset_eV": null, "reflectance_percent": {"450 nm": 24, "550 nm": 20, "633 nm": 18, "650 nm": 17}, "permittivity_at_633_nm": {"ε1": 6.0, "ε2": 0.78}, "interband_ε2": {"0.5 eV": 8.1, "0.75 eV": 3.6, "1 eV": 2.3, "1.25 eV": 2.1, "1.5 eV": 1.8, "2 eV": 0.74, "3 eV": 2.5, "5 eV": 8.2}, "colour_CIELAB": {"L*": 52, "a*": -1, "b*": -7, "C*": 7}, "sunlight_absorbed_by_an_opaque_piece_percent": 80, "daylight_through_a_10_nm_film_percent": 84, "width_of_hyperbolic_range_eV": 0.0, "absorption_of_a_small_sphere_in_water_um2_per_um3": {"400 to 700 nm": 2.6, "700 to 1350 nm": 3.8}, "mean_interband_ε2_from_800_to_2500_nm": 3.0}, "structure": {"cell": {"a": 6.154, "c": 12.693}, "sites": [["Pt", "9d", 0.5, 0, 0.5], ["Ga", "3b", 0, 0, 0.5], ["O", "6c", 0, 0, 0.2421], ["O", "18h", 0.166, 0.834, 0.0934]], "relaxed_in": "r²SCAN+rVV10", "starting_structure": "a calculated one from the Alexandria database"}, "ground_state": {"method": "r²SCAN+rVV10", "program": "dft", "energy_above_hull_meV_per_atom": 134, "magnetic_order": "ferromagnetic", "kind_of_order_is_decided_in_this_method": false}, "notes_on_the_results": {"notes": ["The free electrons' plasma energy is 0.98 eV (1.1 across c and 0.5 along c). The plasmon is given for light polarised across c, where the crystal conducts best. That polarisation's ε₁ first rises through zero at 0.72 eV, but with an ε₂ of 5.3 that is too damped to count as a plasmon. The lowest zero that is sharp, or has little loss, is the plasmon at 9.52 eV. By axis, the lowest plasmons are: none under 8 eV (a zero at 0.72 eV is too damped) across c and 0.44 eV along c.", "Up to 8 eV, the mean ε₂ of the transitions between bands has a local peak of 11 at 4.6 eV. For light polarised across c, the ε₂ of the transitions between bands is already over 1 at 0.3 eV, the lowest energy that is looked at, so no onset is given. But it falls under 1 higher up. Counting only energies below 5 eV, it stays there longest from 1.90 eV, and that stretch ends at 2.57 eV. A clear window, in which it stays under 1 just above the plasmon, is looked for only where the plasmon lies under 5 eV.", "At 633 nm, depending on the polarisation, it reflects 20% across c and 14% along c, a contrast of 5 points by the unrounded values.", "Between 0.5 and 5 eV, a small sphere of it in water absorbs with its most prominent peak at 0.67 eV, where its cross-section for each volume is 7.7 μm² per μm³ and ε is −1.4 + 5.8i for the polarisation that absorbs most. By 5 eV that cross-section has risen further, to 31. The sphere's plasmon needs ε₁ near −3.5 and a small ε₂.", "From 6.11 eV to 7.73 eV, ε₁ is negative for one polarisation and positive for another, and that is the widest of several such stretches. But to count as hyperbolic it has to be larger in size than ε₂ in both, and no such range is 0.05 eV wide. Within that stretch it comes nearest at 7.37 eV, where ε is −2.5 + 4.9i across c and 3.2 + 6.4i along c.", "The remaining notes are on the crystal's structure and ground state.", "The crystal's relaxation began in space group C2/m with 12 atoms in the primitive cell, and ended within 0.03 Å of the higher symmetry of space group R-3m.", "The ground state's Fermi level lies about 0.2 eV below a gap of about 2.0 eV, with 1 hole between them for every 12 atoms."]}, "run_times": {"this_property": ["r²SCAN+rVV10 single point with independent-particle optics (12 atoms, 648 k-points, 119 bands, k·p interpolation between the k-points, spin-polarised): 66 s on 16 vCPUs (AMD EPYC)."]}}